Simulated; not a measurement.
{"formula": "BiScO3", "space_group": "R3m", "property": "orbital make-up of the electronic states", "method": {"name": "r²SCAN, with Löwdin's projections of the states", "program": "our DFT code", "known_error": "In our tests on 61 crystals, our DFT code and VASP agreed within 0.05 eV on a centre and 1 point on a share nine times in ten, but another choice of orbitals often changes a share by 10 to 60% of itself, and typically moves a centre by 0.1 eV, or by 0.3 for an early metal's d and 0.7 for a metal's p."}, "notes": ["Our DFT code projects the states on free atoms' orbitals, made orthogonal by Löwdin's method, and our own script averages over energy, so counts and shares are approximate.", "A shell's centre is the mean energy of the middle 80% of its filled states, over all its element's atoms, and its marks are the means around their 10% and 90% points. Its count includes its share of the bonds, so a formally empty shell has one too.", "What a shell has below the lowest energy that is counted, as in the 2s bands of N, O and F, is left out, so its count can be short.", "Energies are from the valence-band top, and states are counted down to −12 eV, or −17 for Bi 6s. A shell may have gaps between its marks, so its centre is a mean and needn't be a level. Weight in a distant band can pull a mark far out, and the centre too.", "The shares of the highest filled and the lowest empty state are means over any states that are degenerate with them. Those within 0.3 eV can differ, since a flatter band nearby can outweigh that state.", "The rest of the states lies in shells that aren't named, such as most elements' outer s, or in no orbital, as between the atoms. Most metals' empty p shells aren't projected on, so their neighbours' counts and shares take in part of that weight.", "The d shell of Sc is wide enough to take in part of the neighbours' states, so its weight in the filled states can be too high.", "These states are calculated without spin–orbit coupling, which would split Bi 6p.", "The remaining notes are on the crystal's structure and ground state.", "With spin–orbit coupling a gap in r²SCAN is usually too narrow, so it needn't be nearer the real one than the gap without."], "values": {"filled_shells": {"Bi 6s": {"electrons_per_atom": 1.7, "centre_eV": -8.11, "lower_mark_eV": -9.1, "upper_mark_eV": -1.4}, "Bi 6p": {"electrons_per_atom": 1.4, "centre_eV": -3.01, "lower_mark_eV": -4.0, "upper_mark_eV": -1.1}, "Sc 3d": {"electrons_per_atom": 1.2, "centre_eV": -2.54, "lower_mark_eV": -4.5, "upper_mark_eV": -1.0}, "O 2p": {"electrons_per_atom": 5.0, "centre_eV": -1.97, "lower_mark_eV": -3.7, "upper_mark_eV": -0.6}}, "shares_within_0.3_eV_of_the_valence_band_top_percent": {"O 2p": 98, "Sc 3d": 1, "the rest": 1}, "shares_within_0.3_eV_of_the_conduction_band_bottom_percent": {"Bi 6p": 62, "O 2p": 14, "Sc 3d": 5, "the rest": 19}, "shares_of_the_highest_filled_state_percent": {"O 2p": 99, "the rest": 1}, "shares_of_the_lowest_empty_state_percent": {"Bi 6p": 63, "O 2p": 13, "Sc 3d": 5, "the rest": 20}}, "structure": {"cell": {"a": 5.847, "c": 7.436}, "sites": [["Bi", "3a", 0, 0, 0], ["Sc", "3a", 0, 0, 0.4091], ["O", "9b", 0.1545, 0.8455, 0.198]], "relaxed_in": "r²SCAN", "starting_structure": "a calculated one from the Open Quantum Materials Database"}, "ground_state": {"method": "r²SCAN", "program": "our DFT code", "energy_above_hull_meV_per_atom": 47, "magnetic_order": "none"}, "notes_on_the_results": {"notes": ["The remaining notes are on the crystal's structure and ground state.", "Another structure of this formula, one from the Materials Project in space group C2/c, lies 22 meV per atom below the crystal.", "Without spin–orbit coupling, a wide gap in r²SCAN of an oxide of Bi is typically within about 10% of the measured edge of absorption."]}, "run_times": {"this_property": ["Our DFT code, r²SCAN single point with density of states (5 atoms, 6×6×6 k-mesh, 13×13×13 k-mesh for the density of states): 20 s on 4 vCPUs (AMD EPYC)."]}}